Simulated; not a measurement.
{"fragment": "CHCHCHC", "formula": "C4H3", "covered_by": "O*, 6 in the cell, or 5.8 a nm²", "face": "Ir(111)", "about": "Part of a network of reactions for the thermal atomic layer deposition of Ir on itself. The slab was cut from the crystal at rev-vdW-DF2's lattice (a = 3.859 Å), and is 11.1 Å thick, with its lowest 67% of atoms held. In rev-vdW-DF2's tests of this slab with Cl, CO and an adatom, a finer k-mesh than the energies' moved an energy of adsorption by up to 0.02 eV (1.0%), a wider cell (where the site was the same) by 0.05 eV (2.3%), and more held layers by 0.06 eV (2.9%), where the percentages are of those energies' mean size.", "method": "Plane-wave PAW DFT in our DFT code. rev-vdW-DF2 made the structures and vibrations, from starts that learned potentials proposed, and r²SCAN+rVV10, optB88-vdW and RPBE are single points on those structures. optB88-vdW is close kin to rev-vdW-DF2, so their agreement shows little. RPBE has no dispersion, so it binds large fragments too weakly, to the slab and to each other. A star marks what is adsorbed. Energies are electronic, with no zero-point energy unless they say so. PET-MAD ran with D3 dispersion. The slab is Ir96, with its lowest 64 atoms held, in a cell of 1.03 nm² by 27.5 Å, with a dipole correction. Its k-mesh is 2×2 shifted for structures and 3×3 shifted for energies, which are extrapolated from a Gaussian smearing of 0.2 eV. Each energy had a search for lower electronic states. rev-vdW-DF2's also tested for a magnet, and the other methods have spin only where it found one. In a bond or a structure the slab's atoms are marked (s) and the layer's (l), and z is from the slab's highest atom under the layer alone. Atoms count as bonded within 1.22 times the sum of their covalent radii plus 0.1 Å, and hollows of different stacking aren't told apart. Wavenumbers are with the slab held still, so by the reduced mass the stretch of a bond to one of its atoms is too low, by up to about half where that atom is much the lighter. The layer is held still too, so the stretch of a heavy atom's bond to one of its light atoms can be several times too low. The layer's copies are spectators, and whatever the equation names is added to them. Every structure has that same count, which stay whole on the slab but are arranged anew, and its energy is taken against the layer alone, as its own search arranged it, which needn't be the lowest way. What is added can squeeze the spectators into the rest of a small cell, which can cost more than on a wide face at this coverage. Only a metal atom that is added, bare or in a complex, may bond to spectators, and not if one of its ligands is their like. Any other bond to one counts as another species, and so as another step. Whether such a layer would form, or last at a process's temperature, isn't tested here.", "the_layer_alone_in_rev-vdW-DF2": {"copies_by_their_bonds": {"O to 3 Ir": 6}}, "known_errors": ["Against 9 binding energies of H, O and small molecules on Ru, Rh and Ir, derived from measurements, the mean absolute error was 0.33 eV (29% of the mean size) in rev-vdW-DF2, 0.49 (43%) in r²SCAN+rVV10, 0.33 (29%) in optB88-vdW and 0.29 (25%) in RPBE. In rev-vdW-DF2, all of them were too strong. RPBE's error is mostly that of NH₃ and two alkanes, which it binds too weakly or not at all. In rev-vdW-DF2, 7 differences between them of over 0.2 eV (0.61 on average) were 25% off, and 100% had the right sign. So rev-vdW-DF2 missed our pass mark (0.2 eV and 25%, with differences under 50% off and 85% right in sign). Trends between faces are barely tested. No measured case had a halogen, a precursor or a large ligand, or was on Mo or a compound.", "That check is of clean faces. Among spectators only two values were checked, water's binding among O on Ru and CO's barrier to burning among O on Rh (with 0.44 of a layer, against the measured 0.5), and the mean absolute error was 0.18 eV (20% of the mean size) in rev-vdW-DF2, 0.33 (37%) in r²SCAN+rVV10, 0.18 (21%) in optB88-vdW and 0.27 (30%) in RPBE. These are too few for a pass.", "A lower arrangement may exist. A fragment that is no step's reactant has seldom had such a start.", "Of 161 random states and tops on covered faces, a search twice as long from another seed found one lower by over 0.1 eV for 29 (18%), by 1.12 eV at most, and only a higher one for 25. It found one for 1 of the 2 that had none.", "In 14 random cases with no spin in the narrower cells, VASP's r²SCAN+rVV10 gave the saddles' heights over their two ends within 0.008 eV of this program's on average (1.0% of their mean size), and 0.04 eV at worst."], "search": "The learned potential PET-MAD relaxed 72 starts, and then 32 changes to the lowest. Some were set aside, as it broke up (8 starts); it bonded to a spectator (4 starts); a spectator rose out of contact with the slab (2 starts). Another learned potential relaxed the lowest again. DFT relaxed 5 of the proposed structures.", "reaction": "4 CH4(g) → CHCHCHC* + 6.5 H2(g)", "its_energy_eV": {"covered": {"rev-vdW-DF2": 4.18, "r²SCAN+rVV10": 4.51, "optB88-vdW": 4.24, "RPBE": 5.68, "range": "1.50 eV, 32% of their mean size (0.33 eV without RPBE)", "signs": "agree"}, "clean": {"rev-vdW-DF2": 3.54, "r²SCAN+rVV10": 3.82, "optB88-vdW": 3.73, "RPBE": 5.04}}, "rise_from_the_clean_face_eV": {"rev-vdW-DF2": 0.64, "r²SCAN+rVV10": 0.7, "optB88-vdW": 0.51, "RPBE": 0.64, "range": "0.19 eV, 31% of their mean size (0.19 eV without RPBE)", "signs": "agree"}, "in_rev-vdW-DF2": {"bonded": "C to 3 Ir; C to 1 Ir (×2)", "bonded_on_the_clean_face": "C to 3 Ir; C to 1 Ir (×2); C to 2 Ir", "bonds_to_the_slab_Å": {"C1–Ir(s)": [1.96, 2.02, 2.11], "C2–Ir(s)": [2.35], "C6–Ir(s)": [2.0]}, "own_bonds_Å": {"C1–C2": 1.42, "C2–H3": 1.1, "C2–C4": 1.45, "C4–H5": 1.1, "C4–C6": 1.37, "C6–H7": 1.1}, "bader_charge_e": -0.36, "bader_charges_e": {"C1": -0.37, "C2": -0.04, "H3": 0.08, "C4": -0.0, "H5": 0.05, "C6": -0.15, "H7": 0.06}, "work_function_eV": {"the_layer_alone": 6.13, "with_it": 5.47}, "wavenumbers_cm-1": "128 213 219 342 383 473 536 586 674 750 872 895 982 1127 1196 1263 1352 1456 3016 3034 3044", "to_the_nearest_spectators_Å": ["C1–O(l) 2.86", "C6–O(l) 3.30", "C6–O(l) 3.30"], "structure_Å": "C1 0.00 0.00 1.20; C2 0.86 0.55 2.18; H3 1.49 -0.14 2.75; C4 0.64 1.88 2.72; H5 0.87 2.01 3.78; C6 0.18 2.94 2.00; H7 -0.05 3.87 2.55; Ir(s) 0.05 -1.65 0.05; Ir(s) -1.30 0.73 -0.08; Ir(s) 1.51 0.73 -0.07; Ir(s) 0.12 3.05 0.01; O(l) 1.54 -2.41 1.25; O(l) 2.88 4.68 1.20; O(l) -2.56 4.60 1.20"}, "run_times": ["a search for a fragment's layers with the learned potential PET-MAD (114 atoms): 1,346 s on 16 vCPUs (AMD EPYC).", "anneals by molecular dynamics, and relaxations with a learned potential, and not DFT (102 atoms): 136 s on one shared H100.", "relaxations with a learned potential, and not DFT, 2 runs (102 to 109 atoms): 1 to 3 s each on one shared H100.", "rev-vdW-DF2 relaxation of a slab in our DFT code, 9 runs (102 to 109 atoms): 75 to 536 s each on 16 vCPUs (AMD EPYC, Intel Xeon).", "rev-vdW-DF2 single point on a slab in our DFT code, with a search for lower electronic states, 3 runs (102 to 109 atoms): 43 to 1,426 s each on 16 vCPUs (AMD EPYC, Intel Xeon).", "a search for a fragment's poses with the learned potential PET-MAD (103 atoms): 300 s on 16 vCPUs (AMD EPYC).", "a search for a fragment's poses among spectators with the learned potential PET-MAD (109 atoms): 369 s on 16 vCPUs (Intel Xeon).", "r²SCAN+rVV10 single point on a slab in our DFT code, with a search for lower electronic states, 2 runs (102 to 109 atoms): 228 to 343 s each on 16 vCPUs (AMD EPYC, Intel Xeon).", "optB88-vdW single point on a slab in our DFT code, with a search for lower electronic states, 2 runs (102 to 109 atoms): 60 to 174 s each on 16 vCPUs (AMD EPYC, Intel Xeon).", "RPBE single point on a slab in our DFT code, with a search for lower electronic states, 2 runs (102 to 109 atoms): 61 to 124 s each on 16 vCPUs (AMD EPYC, Intel Xeon).", "rev-vdW-DF2 force constants of an adsorbate by finite differences in our DFT code, 2 runs (109 atoms): 653 to 861 s each on 16 vCPUs (Intel Xeon)."]}